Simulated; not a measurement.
{"formula": "Mo2Fe3Ge", "space_group": "R-3m", "property": "optical response and colour of a metal", "method": {"name": "r²SCAN", "program": "dft", "known_error": "In our tests on 21 metals, its reflectance near 633 nm missed the measured one by 4 percentage points in the median, but by 19 to 28 in copper, TiN and AuAl₂, and in an earlier test by 38 in VN."}, "notes": ["The spectrum is that of independent particles, without local fields or spin–orbit coupling. The free electrons' damping isn't calculated, but taken as 0.1 eV. The transitions between bands are smeared by 0.1 eV, and their lifetimes, which would smooth peaks and dips, are left out.", "A reflectance is a flat surface's at normal incidence, and the colour is that of its mirror reflection in daylight. They and ε are means over polarisations. The film is free-standing and has that mean ε, and the sunlight is AM1.5G. The sphere is far smaller than the wavelength, and a value for a range is a mean over photon energy.", "These are the figures of the magnetic order that is given, and can change much with that order. The plasma energy and colour can be far off if the moments are false.", "The lowest plasmon is taken as the first energy at which ε₁ rises through zero with an ε₂ under 2, or under 5 if that zero is sharp. The strongest peak of energy loss can lie far higher. Over 8 eV ε₁ often grazes zero, so the plasmon can be many eV wide, and another zero could have counted. Its energy hasn't been tested against measurement.", "The remaining notes are on the crystal's structure and ground state.", "r²SCAN puts the magnetic metals Cr, Fe and Co too low in energy beside many of their compounds, so one that has been made can seem unstable, most of all where that element is among its competing phases.", "r²SCAN can give a metal moments that are too large, or that the real one lacks, and can choose the wrong order."], "structure": {"cell": {"a": 4.767, "c": 12.064}, "sites": [["Mo", "6c", 0, 0, 0.3751], ["Fe", "9d", 0.5, 0, 0.5], ["Ge", "3a", 0, 0, 0]], "relaxed_in": "r²SCAN", "starting_structure": "a calculated one from the Alexandria database"}, "values": {"unscreened_plasma_energy_of_free_electrons_eV": 3.8, "least_unscreened_plasma_energy_over_polarisations_eV": 3.39, "polarisation_of_plasmon_and_onset": "across c", "lowest_plasmon_eV": 20.96, "interband_onset_eV": null, "reflectance_percent": {"450 nm": 55, "550 nm": 57, "633 nm": 58, "650 nm": 58}, "permittivity_at_633_nm": {"ε1": 1.3, "ε2": 27}, "interband_ε2": {"0.5 eV": 78, "0.75 eV": 62, "1 eV": 42, "1.25 eV": 34, "1.5 eV": 30, "2 eV": 26, "3 eV": 21, "5 eV": 9.7}, "colour_CIELAB": {"L*": 80, "a*": 0, "b*": 1, "C*": 1}, "sunlight_absorbed_by_an_opaque_piece_percent": 40, "daylight_through_a_10_nm_film_percent": 17, "width_of_hyperbolic_range_eV": 0.0, "absorption_of_a_small_sphere_in_water_um2_per_um3": {"400 to 700 nm": 11, "700 to 1350 nm": 4.1}, "mean_interband_ε2_from_800_to_2500_nm": 47}, "ground_state": {"method": "r²SCAN", "program": "dft", "energy_above_hull_meV_per_atom": 57, "magnetic_order": "ferromagnetic"}, "notes_on_the_results": {"notes": ["The free electrons' plasma energy is 3.80 eV (4.0 across c and 3.4 along c). The plasmon is given for light polarised across c, where the crystal conducts best. That polarisation's ε₁ first rises through zero at 1.40 eV, but with an ε₂ of 32 that is too damped to count as a plasmon. The lowest zero that is sharp, or has little loss, is the plasmon at 20.96 eV.", "For light polarised across c, the ε₂ of the transitions between bands is already over 1 at 0.3 eV, the lowest energy that is looked at, so no onset is given. A clear window, in which it stays under 1 just above the plasmon, is looked for only where the plasmon lies under 5 eV.", "The absorption of a small sphere of it in water has no strong, clear peak between 0.5 and 5 eV, but rises to 55 μm² per μm³ by 5 eV. The sphere's plasmon needs ε₁ near −3.5 and a small ε₂.", "From 0.52 eV to 1.39 eV, ε₁ is negative for one polarisation and positive for another, and that is the widest of several such stretches. But to count as hyperbolic it has to be larger in size than ε₂ in both, and no such range is 0.05 eV wide. Within that stretch it comes nearest at 1.10 eV, where ε is −5.4 + 40i across c and 4.8 + 36i along c."]}, "run_times": {"this_property": ["r²SCAN single point with independent-particle optics (6 atoms, 1,296 k-points, 648-point k-mesh for the optics, 101 bands, k·p interpolation between the k-points, spin-polarised): 1.8 min on 4 vCPUs (AMD EPYC)."]}}